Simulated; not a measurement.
{"property": "migration barrier of a dopant or an impurity", "host": "TiSi2", "host_structure": "C54", "guest": "Ga", "defect": "Ga on a site of Ti, paired with a vacancy of Ti", "definition": "The highest point of the lowest path that was found on which the guest can travel without end in at least one direction, counted from the defect's lowest form (a form is a relaxed local minimum). As for diffusion in equilibrium, the path needn't pass through that form, though a guest that starts there has to get out of it first. Only paths on which the vacancy stays within 4.9 Å of the guest's site count, so the path has any way that the vacancy needs round the guest as well as their exchange. At most one host atom may be on a site of another element, and it has to stay near the guest. It leaves out the energy to form the vacancy.", "method": "Plane-wave PAW DFT in our DFT code, on the host's r²SCAN lattice, with the supercell fixed and all atoms free. Forms were relaxed from many starts and joined by climbing-image elastic bands, in r²SCAN at 420 eV, in 96 sites with 2×2×2 k-points. In all it took 52 relaxations and 99 bands in r²SCAN. r²SCAN's barrier is from single points on the deciding structures, at 520 eV with 4×4×4 k-points. It has no spin polarisation. There is no zero-point, thermal, spin–orbit or added dispersion term.", "known_errors": "r²SCAN missed 10 measured activation energies of solutes in Cu and Al by 0.23 eV on average (at worst 0.56 too low). No other host was checked. The search can miss a lower form or path. A second one, with other random starts and twice the effort, moved 3 of 97 barriers by over 0.1 eV. VASP, on the same structures, came within 0.02 eV of 18 r²SCAN barriers of closed-shell defects in hosts with a gap, on average, and 0.11 at worst.", "migration_barrier_eV": {"r2SCAN": 3.68}, "r2SCAN_barrier_is_for_travel": "along [1 0 -1]", "highest_hop_in_which_the_guest_moves": {"top_over_the_lowest_form_eV": {"r2SCAN": 2.35}, "top_over_its_own_lower_end_in_r2SCAN_as_relaxed_eV": 2.11}, "directions": {"about": "These are r²SCAN's as relaxed, and those by extent count from form A. Directions and planes are in the conventional cell, and stand for their equivalents, which together may span more dimensions than one path does. All but the lowest had a lighter search, and so are upper bounds.", "r2SCAN_barriers_by_extent_of_travel_eV": {"along [1 0 -1]": 3.63, "in all three dimensions": 4.05}}, "path": {"about": "Structures and energies here are r²SCAN's as relaxed, before the final single points, and energies count from form A. A letter stands for all of a form's copies by symmetry, and a hop may be taken either way. Up to five of the lowest forms are listed, with those on the path. Other atoms than those named may lie well off their sites.", "forms": {"A": {"r2SCAN_energy_eV": 0.0, "is": "Ga on a site of Ti, with a site of Ti empty 3.2 Å from its own. Nearest to the guest are 10 Si at 2.61 to 2.94 Å and 3 Ti at 3.12 to 3.20 Å."}, "B": {"r2SCAN_energy_eV": 0.16, "is": "Ga on a site of Ti, with a site of Ti empty 4.9 Å from its own. Nearest to the guest are 10 Si at 2.61 to 3.02 Å and 3 Ti at 3.07 to 3.16 Å."}, "C": {"r2SCAN_energy_eV": 0.16, "is": "Ga on a site of Ti, with a site of Ti empty 4.7 Å from its own. Nearest to the guest are 10 Si at 2.62 to 3.02 Å and 3 Ti at 3.09 to 3.17 Å."}, "D": {"r2SCAN_energy_eV": 0.27, "is": "Ga on a site of Ti, with a site of Ti empty 4.8 Å from its own. Nearest to the guest are 10 Si at 2.60 to 3.03 Å and 3 Ti at 3.10 to 3.20 Å."}, "E": {"r2SCAN_energy_eV": 0.32, "is": "Ga on a site of Ti, with a site of Ti empty 4.8 Å from its own. Nearest to the guest are 4 Si at 2.64 to 2.65 Å, 6 Si at 2.90 to 2.96 Å and 4 Ti at 3.15 to 3.19 Å."}, "F": {"r2SCAN_energy_eV": 0.8, "is": "Ga 0.4 Å from a site of Si, with a site of Ti empty 2.5 Å from its own, and a host atom on another element's site. Nearest to the guest are 2 Si at 2.53 to 2.54 Å, 3 Ti at 2.70 to 2.93 Å and 6 Si at 2.75 to 3.00 Å."}}, "hops": [{"hop": 1, "between": ["C", "B"], "largest_moves": "Ti by 3.3 Å", "r2SCAN_energies_along_it_eV": [0.16, 0.29, 1.33, 2.41, 3.33, 3.63, 3.15, 1.5, 0.52, 0.16], "is_the_highest": true}, {"hop": 2, "between": ["C", "C"], "largest_moves": "Ga by 4.5 Å", "r2SCAN_energies_along_it_eV": [0.16, 0.6, 1.42, 1.9, 2.27, 2.11, 1.72, 1.22, 0.63, 0.16]}, {"hop": 3, "between": ["B", "F"], "largest_moves": "Si by 2.2 Å and Ga by 2.0 Å", "r2SCAN_energies_along_it_eV": [0.16, 0.22, 0.37, 0.5, 0.72, 0.78, 0.78, 0.82, 0.8, 0.8]}, {"hop": 4, "between": ["F", "F"], "largest_moves": "Si by 2.5 Å, Si by 2.4 Å, Si by 2.2 Å and Ga by 0.7 Å", "r2SCAN_energies_along_it_eV": [0.8, 0.97, 1.71, 2.05, 1.88, 1.68, 1.55, 1.32, 0.9, 0.8]}], "a_sequence_of_hops_that_repeats": [1, 2, 1, 3, 4, 3], "at_the_highest_saddle": "Nearest to the guest are 5 Si at 2.34 to 2.72 Å and 1 Ti at 2.75 Å.", "r2SCAN_top_of_the_lowest_path_found_that_passes_through_A_as_relaxed_eV": 3.84}, "r2SCAN_as_relaxed_by_sites_in_the_supercell_eV": {"96": 3.63}, "structures": {"about": "The cells are the host's r²SCAN ones. The atoms are those within 4.5 Å of the guest, in Å from it, as r²SCAN relaxed them. The saddle needn't lie beside the lowest form.", "space_group": "Fddd (70)", "conventional_cell_ang": [[4.78, 0.0, 0.0], [0.0, 8.231, 0.0], [0.0, 0.0, 8.519]], "supercell_ang": [[0.0, 8.231, -8.519], [0.0, -8.231, -8.519], [-9.56, 8.231, 0.0]], "lowest_form": ["Ga 0.00 0.00 0.00", "Si 1.22 0.73 2.19", "Si 1.27 -0.83 -2.15", "Si -1.25 0.84 -2.19", "Si -1.22 -0.84 2.21", "Si -2.50 1.38 0.07", "Si 2.51 1.39 -0.01", "Si -2.42 -1.57 -0.09", "Si 0.01 2.90 0.03", "Si 2.53 -1.47 0.07", "Si -0.08 -2.94 -0.02", "Ti 1.17 2.00 -2.10", "Ti -1.17 2.04 2.16", "Ti 1.17 -2.10 2.12", "Si -1.20 3.36 -2.11", "Si 1.22 3.34 2.14", "Si 1.18 -3.41 -2.13", "Si 3.58 0.66 -2.13", "Si -1.20 -3.43 2.16", "Si -3.57 -0.75 -2.14", "Si -3.58 0.66 2.17", "Si 3.61 -0.74 2.18", "Si -0.09 -1.45 -4.17", "Si 0.01 1.27 -4.27", "Si 0.00 1.27 4.29"], "highest_saddle": ["Ga 0.00 0.00 0.00", "Si -1.13 0.29 -2.02", "Si 1.02 1.04 1.83", "Si -1.58 -0.80 1.69", "Si 2.18 -1.40 -0.48", "Si 2.23 1.45 -0.56", "Ti 0.86 -2.08 1.59", "Si 0.88 -0.79 -2.75", "Ti -1.48 2.08 1.59", "Si -0.30 -2.96 -0.55", "Si -0.29 2.98 -0.50", "Si -2.81 -1.40 -0.63", "Si -2.89 1.52 -0.65", "Ti 0.82 2.06 -2.66", "Si 3.29 -0.67 1.61", "Ti -1.52 -2.12 -2.71", "Si 0.92 3.49 1.60", "Si -0.28 -1.31 3.74", "Si -1.53 -3.37 1.57", "Si -0.36 1.35 3.79", "Ti 3.33 2.08 1.61", "Si -3.88 0.76 1.59", "Si 3.28 0.73 -2.69", "Ti 2.14 0.04 3.77", "Si 0.90 -3.39 -2.68", "Ti 4.46 0.03 -0.52"]}, "warnings_in_any_run_including_those_set_aside": {"cutoff_below_recommended": "The cutoff of 420 eV is below the recommended 500 eV.", "neb_electronic_states": "The barrier may be based on energies from two different electronic states.", "neb_end_point": "The last end point is at least 0.635 eV higher than another geometry on the same side of the energy maximum, so the barrier from this end point is underestimated."}, "run_times": ["a stretch of the search, which is many r²SCAN relaxations and elastic bands, in our DFT code, 8 runs (95 atoms): 296 to 6,984 s each on 16 vCPUs (AMD EPYC).", "r²SCAN single point, at the higher cutoff and on the finer mesh, in our DFT code, 5 runs (95 atoms): 105 to 172 s each on 16 vCPUs (AMD EPYC)."]}